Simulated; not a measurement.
{"formula": "Sr2MnN3", "space_group": "P-1", "property": "lattice thermal conductivity", "of": {"temperature_K": 600}, "method": {"name": "the phonons' Boltzmann equation with three-phonon, four-phonon and isotope scattering but none by spins, and wave-like tunnelling between branches, on forces from r²SCAN", "program": "The DFT code, phono3py 4.13 and FourPhonon 1.3, with our own scripts for the force constants", "known_error": "In our test of r²SCAN near 300 K on 7 crystals with such strongly damped phonons, it was typically a factor of 1.4 from the measured value, and mostly too low. None of those was a metal or a magnet, or held hydrogen."}, "notes": ["The crystal is taken as perfectly ordered, and any mixing of its elements on one kind of site, as in a solid solution, would usually lower the conductivity, and greatly if their masses differ widely.", "The conductivity is a mean over directions, for the perfect lattice as it is at 0 K, whether or not that survives to this temperature.", "The force constants were fitted to the forces in 142 randomly displaced supercells, with Born charges found by perturbation theory with PBEsol+U, on the crystal as relaxed in that, with a U of 3.9 eV on Mn.", "The forces are those of the antiferromagnetic state that was calculated, at 0 K. Heat that the spins carry is left out, and so is their scattering of phonons. That scattering would lower the lattice's part, above all where the spins are disordered. In our test at 300 K, MnF₂, MnO and MnTe, and NiO and Fe₂O₃ with a U, came out at 0.7 to 1.4 times their measured conductivities, but Cr₂O₃ at 3.4 times.", "The strongest bonds set the cubic forces' share, which says little of a loosely held atom.", "The carriers' medians are weighted by the heat that each mode carries, and that of the free path needn't be the product of the other two. These medians follow whichever modes still carry the heat, so more scattering can raise them.", "Branches are counted from the lowest at each wavevector.", "The phonons' mesh has 729 wavevectors, and a listed mode's share of the heat is that of all its equivalent wavevectors together. The modes nearest Γ also stand for the longer waves that the mesh misses, so their shares, and those of the lowest frequencies, depend on the mesh.", "Tunnelling between branches is in the conductivity, and is left out of the shares of the heat and of the medians.", "An element's sites are numbered in the order in which the structure lists them.", "The heat capacity and the diffusivity too are the vibrations' alone.", "Wavevectors q are in the reciprocal axes of the conventional cell.", "The remaining notes are on the crystal's structure and ground state.", "r²SCAN can choose the wrong magnetic order, or give one to a crystal that really has none."], "caution": "Some of these results are doubtful; see the notes after them.", "structure": {"cell": {"a": 5.662, "b": 5.952, "c": 6.641, "alpha": 73.13, "beta": 68.42, "gamma": 64.2}, "sites": [["Sr", "2i", 0.0807, 0.1885, 0.1619], ["Sr", "2i", 0.3418, 0.5566, 0.301], ["Mn", "2i", 0.3632, 0.0587, 0.6805], ["N", "2i", 0.1488, 0.3604, 0.7368], ["N", "2i", 0.3054, 0.9285, 0.4904], ["N", "2i", 0.3846, 0.8373, 0.9109]], "relaxed_in": "r²SCAN", "starting_structure": "a guess, made by putting other elements into another crystal's structure, and relaxing or resizing it with learned potentials"}, "values": {"conductivity_W_per_m_K": 1.9, "conductivity_by_axis_W_per_m_K": {"a": 1.4, "b": 2.0, "c": 2.1}, "principal_conductivities_W_per_m_K": [1.4, 2.1, 2.3], "isotopically_pure_conductivity_W_per_m_K": 1.9, "conductivity_in_100_nm_grains_W_per_m_K": 1.6, "conductivity_by_axis_within_one_100_nm_grain_W_per_m_K": {"a": 1.2, "b": 1.7, "c": 1.8}, "frequency_below_which_heat_is_carried_in_100_nm_grains_cm-1": {"50%": 67, "90%": 211}, "percent_of_heat_by_the_lowest_three_branches_in_100_nm_grains": 67, "lattice_thermal_diffusivity_mm2_per_s": 0.77, "isochoric_heat_capacity_MJ_per_m3_K": 2.5, "heat_carriers": {"median_free_path_nm": 14, "median_speed_km_per_s": 3.0, "median_lifetime_ps": 3.9, "percent_of_heat_capacity_that_carries_half_the_heat": 0.61}, "frequency_below_which_heat_is_carried_cm-1": {"50%": 58, "90%": 180}, "percent_of_heat_by_frequency_cm-1": {"0 to 50": 42, "50 to 100": 33, "100 to 150": 12, "150 to 200": 4, "200 to 250": 2, "250 to 300": 1, "300 to 350": 1, "350 to 400": 1, "over 400": 5}, "percent_of_heat_by_branch": {"1": 21, "2": 25, "3": 26, "4": 3, "5": 2, "6": 2, "7 to 36": 21}, "modes_that_carry_the_most_heat": [{"branch": 3, "at": "q = (0, 0, 1/9)", "equivalent_wavevectors": 2, "frequency_cm-1": 39, "speed_km_per_s": 6.3, "lifetime_ps": 12, "percent_of_heat": 3.0}, {"branch": 3, "at": "q = (0, 1/9, 0)", "equivalent_wavevectors": 2, "frequency_cm-1": 44, "speed_km_per_s": 6.1, "lifetime_ps": 11, "percent_of_heat": 2.9}, {"branch": 3, "at": "q = (1/9, 0, 1/9)", "equivalent_wavevectors": 2, "frequency_cm-1": 46, "speed_km_per_s": 5.4, "lifetime_ps": 9.4, "percent_of_heat": 1.9}, {"branch": 3, "at": "q = (1/9, 0, 0)", "equivalent_wavevectors": 2, "frequency_cm-1": 39, "speed_km_per_s": 5.0, "lifetime_ps": 10, "percent_of_heat": 1.9}, {"branch": 3, "at": "q = (1/9, 1/9, 0)", "equivalent_wavevectors": 2, "frequency_cm-1": 44, "speed_km_per_s": 5.3, "lifetime_ps": 9.3, "percent_of_heat": 1.8}, {"branch": 1, "at": "q = (1/9, 1/9, 1/9)", "equivalent_wavevectors": 2, "frequency_cm-1": 27, "speed_km_per_s": 3.4, "lifetime_ps": 19, "percent_of_heat": 1.6}, {"branch": 2, "at": "q = (1/9, 0, 0)", "equivalent_wavevectors": 2, "frequency_cm-1": 26, "speed_km_per_s": 3.5, "lifetime_ps": 17, "percent_of_heat": 1.6}, {"branch": 2, "at": "q = (0, 1/9, 1/9)", "equivalent_wavevectors": 2, "frequency_cm-1": 33, "speed_km_per_s": 3.8, "lifetime_ps": 17, "percent_of_heat": 1.6}], "heat_capacity_weighted_anharmonic_linewidth_percent_of_frequency": 4.6, "cubic_forces_at_classical_thermal_displacements_percent_of_harmonic": 22, "four_phonon_percent_of_heat_carrying_phonons_scattering": 12, "tunnelling_percent_of_conductivity": 18}, "ground_state": {"method": "r²SCAN", "program": "dft", "energy_above_hull_meV_per_atom": 0, "magnetic_order": "antiferromagnetic"}, "notes_on_the_results": {"notes": ["The direction of the lowest principal value lies 2° from a.", "The conductivity would be 13% higher without four-phonon scattering, and unchanged in the relaxation-time approximation.", "Our own correction for the longest sound waves, which phono3py's mesh samples poorly, gives 12% of the conductivity.", "The grains' walls are taken to scatter every phonon. The conductivity in grains includes 0.34 W/(m K) of tunnelling, which was calculated again with the walls' scattering added to the modes' widths. The values by axis within one grain include tunnelling.", "Tunnelling isn't calculated again for the mean values without four-phonon scattering and with one isotope of each element, but is held at 0.34 W/(m K).", "By the fitted force constants, the lowest optical mode at Γ is 97 cm⁻¹, with 86% of its kinetic energy on Sr (58% on Sr2 and 28% on Sr1) and 11% on N; and the lowest mode of the waves that double the cell, at q = (1/2, 0, 1/2), is 63 cm⁻¹, with 83% of its kinetic energy on Sr (77% on Sr2) and 16% on N. A mode can be low because its atoms are heavy, so these shares needn't show which atom is held most loosely.", "At 600 K its phonons are strongly damped. Heat then also shifts their frequencies, which is left out, and can change the value by a third or more.", "A separate calculation of its harmonic spectrum, by frozen waves, found no imaginary mode at its own wavevectors.", "The remaining notes are on the crystal's structure and ground state.", "Without a U, the gap in r²SCAN of a compound with moments on an open d shell can be several times too narrow."]}, "run_times": {"this_property": ["Drawing of randomly displaced supercells: 2 s on 4 vCPUs (AMD EPYC).", "r²SCAN single point, 146 runs (spin-polarised): from 7 s (36 atoms, 9 k-points) to 97 s (60 atoms, 3×3×3 k-mesh) on 16 vCPUs (AMD EPYC), summing to 53 min.", "PBEsol+U single point, 4 runs (12 atoms, spin-polarised): from 10 s (36 k-points, light settings) to 20 s (48 k-points) on 4 vCPUs (AMD EPYC), summing to 63 s.", "PBEsol+U single point, 2 runs (12 atoms, spin-polarised): 20 s (210 k-points) and 30 s (256 k-points) on 16 vCPUs (AMD EPYC).", "PBEsol+U search for the lowest filling of the orbitals, 2 runs (12 atoms, 18 k-points, spin-polarised, light settings): 9 to 11 s each on 4 vCPUs (AMD EPYC).", "PBEsol+U relaxation (12 atoms, 100 k-points, spin-polarised, 5 steps): 24 s on 16 vCPUs (AMD EPYC).", "PBEsol+U single point with band energies, 3 runs (12 atoms, 210 k-points, spin-polarised): from 22 s (bands at 81 k-points) to 40 s (bands at 365 k-points) on 16 vCPUs (AMD EPYC), summing to 86 s.", "PBEsol+U DFPT permittivity and Born charges with their ground state (12 atoms, 210 k-points, further k-points of its own for the field's response, spin-polarised): 2.7 min on 16 vCPUs (AMD EPYC).", "phono3py and FourPhonon, phonon Boltzmann transport with three-phonon scattering and randomly sampled four-phonon processes, after a fit of force constants to given forces (12 atoms, 729 three-phonon q-points): 8.9 min on 16 vCPUs (AMD EPYC).", "Together these used 18 vCPU-hours."]}}